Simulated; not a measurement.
{"case": "Cl as an interstitial at the interface of NiSi₀.₅Ge₀.₅(010) on Si₀.₅Ge₀.₅(001)", "method": "The results below are calculated by density functional theory, and not measured. Each follows the name of its functional. The learned potential PET-MAD relaxed 247 starting structures. From its lowest, the roomiest holes and displacements of the best, r²SCAN in our DFT code (PAW, 500 eV, Gaussian smearing of 0.1 eV) relaxed 32 to 0.02 eV/Å on a shifted 3×3 k-mesh, and gave the listed sites' values on 5×5. The slab has a dipole correction. Its two ends are held, at the distance that PET-MAD's relaxation or else the clean cell gave, unless r²SCAN's stress across it was over 0.3 GPa and so reset that. HSE06, also in our DFT code, ran on the whole cell at r²SCAN's structures. Its value is its difference from r²SCAN on 3×3, added to r²SCAN's. Taking that on 2×2 instead moves the energies and shifts that are given by up to 0.09 eV. For 4 of HSE06's sites our DFT code warned that a state with a gap or unpaired electrons might lie lower, which wasn't pursued. Band edges are the bulk crystal's in the same functional, placed in the cell by the potential at its atoms. For the lower density, only each region's lowest site, and any undistorted rival of a distorted one, were relaxed again by r²SCAN in a wider cell, with spin where they had it and values on 3×3. The meshes leave a change of under about 0.03 eV between the densities unresolved. A site has spin only where a moment is given. Nothing has spin–orbit coupling.", "check_against_measurements": "This method failed its check against measurements: r²SCAN missed 14 segregation and partition energies at silicides and germanides by 0.46 eV (root mean square), against 0.28 eV for guessing zero, though nearly all of those rest on one study each and about half weren't at equilibrium. Its shifts at the lowest site missed 22 measured changes in the effective barrier, mostly at unknown densities of dopant, by 0.26 eV, against 0.29 eV for guessing no change, and had the right sign for only 11 of the 15 that were 0.1 eV or more. No measurement tested the segregation energy from the semiconductor's interior, which site is lowest, the barriers themselves, or any value in HSE06 or at the lower density.", "numerical_checks": "In 24 cases at contacts, r²SCAN single points in VASP came within 0.08 eV of our DFT code's for one segregation energy each and any shift, and a finer k-mesh moved those by up to 0.04 eV. A longer search found no lower site for that energy but for a form of Se in Si that only a dense sheet can take. A slab thinner by a fifth moved four dopants' energies at one contact by up to 0.07 eV from the semiconductor's interior and 0.13 eV from the metal's.", "limits": "This is one ordered interface at 0 K, with one dopant atom in each cell. It has no steps, dislocations, vacancies, clusters or second phases, which can dominate a real sample, and nothing tests whether so much of the dopant would dissolve.", "interface": "Calculated figures here are r²SCAN's, unless another method is named. NiSi₀.₅Ge₀.₅ (MnP type, with a = 5.21, b = 3.38 and c = 5.72 Å before straining) is laid with its (010) face on Si₀.₅Ge₀.₅(001), and its [1 0 0] direction along the semiconductor's [1 0 0]. The semiconductor has r²SCAN's own lattice, and the contact is strained to fit it, by +6.4% along that direction and −3.0% across it. This orientation was picked because it fits a small cell, and needn't be the one in which a real film grows. The SiGe is an ordered stand-in for the random alloy, in which every atom has two Si and two Ge neighbours. The contact's Si and Ge are ordered too. The Si₀.₅Ge₀.₅ ends in a plane of 2 Ge and 2 Si. The next plane has 2 Si, and the one over it 4 Ni, 2 Si and 2 Ge. At the interface, 2 Si lie off the contact's own sites, and are counted with it. The bonds from the semiconductor to the contact, up to 1.2 times the sum of the covalent radii, are 4 Si–Ni of 2.39 to 2.43 Å, 2 Ge–Si of 2.46 Å, 2 Ge–Ni of 2.46 Å and 2 Si–Si of 2.36 to 2.37 Å. The slab has 29 Å of the semiconductor under 16 Å of the contact. The contact's far face is held on the strained crystal's sites, and is bare. Hydrogen closes every bond of the semiconductor's far face. The learned potential PET-MAD searched over where each crystal ends and how the two lie, with single atoms of Ni and Si added or removed, and r²SCAN relaxed 10 of its lowest structures. The lowest of those was taken. Short anneals with that potential then found no lower arrangement of the same atoms. The search may have missed a lower structure, and kept only abrupt ones, so any mixing or further reaction of the two crystals is left out. The structure wasn't compared with a measured one.", "definitions": "The segregation energy is that of the cell with Cl on the lowest site found at the interface, less that with it on the lowest found in one side's interior, both as an interstitial. It is negative where the dopant prefers the interface, which reaches from about 3.8 Å under the boundary to 4.1 Å over it. The boundary is the height at which Si₀.₅Ge₀.₅, below, meets NiSi₀.₅Ge₀.₅. The energies in sites count from that lowest site at the interface. Every cell is neutral and has one dopant, so in an interior too the dopants form a sheet. Its carriers can pass to the other side, 1 to 2 nm away, so that reference isn't a bulk crystal's at a set Fermi level. The shift is the doped cell's barrier for electrons less the clean cell's, from the electrostatic potential at the deep atoms of each side, so that it includes any band bending in the first 1 to 2 nm. The barrier for holes changes by as much the other way. A barrier lies between the Fermi level and a band edge of bulk Si₀.₅Ge₀.₅, and is negative where the Fermi level is in that band. It wasn't tried in place of Si, Ge or Ni, where it may lie lower.", "warnings": ["Some of these results are doubtful; see the notes after them."], "dopant_density_in_1e14_per_cm2": 1.62, "segregation_energy_eV": {"from the interior of Si₀.₅Ge₀.₅": {"r2SCAN": -1.63, "HSE06": -1.5}, "from the interior of NiSi₀.₅Ge₀.₅": {"r2SCAN": -2.78, "HSE06": -2.71}}, "electron_barrier_shift_eV": {"r2SCAN": -0.15, "HSE06": -0.21}, "lowest_site_at_the_interface": {"relaxed_in": "r2SCAN", "place": "the interface", "sort": "as an interstitial", "height_over_the_boundary_A": -0.3, "neighbours": "1 Si at 2.26 Å, 1 Ni at 2.32 Å and 1 Ge at 2.70 Å", "largest_move_of_another_atom_A": 1.1}, "partition_energy_eV": {"inside NiSi₀.₅Ge₀.₅ less inside Si₀.₅Ge₀.₅": {"r2SCAN": 1.15, "HSE06": 1.21}}, "barriers_eV": {"r2SCAN": {"clean": {"for electrons": 0.54, "for holes": 0.06}, "doped": {"for electrons": 0.39, "for holes": 0.21}}, "HSE06": {"clean": {"for electrons": 0.73, "for holes": 0.19}, "doped": {"for electrons": 0.52, "for holes": 0.4}}}, "at_a_lower_density_in_r2SCAN": {"dopant_density_in_1e14_per_cm2": 0.81, "segregation_energy_eV": {"from the interior of Si₀.₅Ge₀.₅": -1.45, "from the interior of NiSi₀.₅Ge₀.₅": -2.89}, "electron_barrier_shift_eV": -0.08, "neighbours_at_the_interface": "1 Ni at 2.25 Å and 1 Ge at 2.29 Å"}, "sites": [{"relaxed_in": "r2SCAN", "place": "the interior of Si₀.₅Ge₀.₅", "sort": "as an interstitial", "height_over_the_boundary_A": -15.7, "neighbours": "2 Si at 2.18 to 2.19 Å", "largest_move_of_another_atom_A": 0.8, "counts_as_the_interface": false, "energy_eV": {"r2SCAN": 1.63, "HSE06": 1.5}, "raises_the_upper_ends_levels_against_the_lowers_by_eV": {"r2SCAN": 0.67}}, {"relaxed_in": "r2SCAN", "place": "the interior of Si₀.₅Ge₀.₅", "sort": "as an interstitial", "height_over_the_boundary_A": -14.3, "neighbours": "2 Si at 2.18 to 2.19 Å", "largest_move_of_another_atom_A": 0.8, "counts_as_the_interface": false, "energy_eV": {"r2SCAN": 1.64}, "raises_the_upper_ends_levels_against_the_lowers_by_eV": {"r2SCAN": 0.65}}, {"relaxed_in": "r2SCAN", "place": "the interface", "sort": "as an interstitial", "height_over_the_boundary_A": -1.5, "neighbours": "1 Ge at 2.32 Å", "an_atom_beside_it_bonds_to_one_beside_its_copy_in_the_next_cell": true, "largest_move_of_another_atom_A": 1.2, "counts_as_the_interface": true, "energy_eV": {"r2SCAN": 0.4}, "electron_barrier_shift_eV": {"r2SCAN": null}}, {"relaxed_in": "r2SCAN", "place": "the interface", "sort": "as an interstitial", "height_over_the_boundary_A": -1.3, "neighbours": "1 Si at 2.13 Å", "an_atom_beside_it_bonds_to_one_beside_its_copy_in_the_next_cell": true, "largest_move_of_another_atom_A": 1.2, "counts_as_the_interface": true, "energy_eV": {"r2SCAN": 0.22}, "electron_barrier_shift_eV": {"r2SCAN": null}}, {"relaxed_in": "r2SCAN", "place": "the interface", "sort": "as an interstitial", "height_over_the_boundary_A": -0.3, "neighbours": "1 Si at 2.26 Å, 1 Ni at 2.32 Å and 1 Ge at 2.70 Å", "largest_move_of_another_atom_A": 1.1, "counts_as_the_interface": true, "energy_eV": {"r2SCAN": 0.0, "HSE06": 0.0}, "electron_barrier_shift_eV": {"r2SCAN": -0.15, "HSE06": -0.21}}, {"relaxed_in": "r2SCAN", "place": "the interface", "sort": "as an interstitial", "height_over_the_boundary_A": -0.3, "neighbours": "1 Ni at 2.28 Å, 1 Ge at 2.39 Å and 1 Si at 2.42 Å", "largest_move_of_another_atom_A": 1.1, "counts_as_the_interface": true, "energy_eV": {"r2SCAN": 0.03, "HSE06": -0.03}, "electron_barrier_shift_eV": {"r2SCAN": -0.18, "HSE06": -0.24}}, {"relaxed_in": "r2SCAN", "place": "the interior of NiSi₀.₅Ge₀.₅", "sort": "as an interstitial", "height_over_the_boundary_A": 8.3, "neighbours": "1 Ni at 2.23 Å and 2 Si at 2.37 to 2.39 Å", "largest_move_of_another_atom_A": 2.2, "counts_as_the_interface": false, "energy_eV": {"r2SCAN": 2.78, "HSE06": 2.71}}, {"relaxed_in": "r2SCAN", "place": "the interior of NiSi₀.₅Ge₀.₅", "sort": "as an interstitial", "height_over_the_boundary_A": 8.4, "neighbours": "2 Ni at 2.23 to 2.34 Å and 1 Si at 2.25 Å", "largest_move_of_another_atom_A": 1.8, "counts_as_the_interface": false, "energy_eV": {"r2SCAN": 2.91}}], "change_in_an_electrons_potential_energy": {"about": "In r²SCAN, with the dopant on that lowest site: the median over the other atoms in slices of 4 Å, against the deep atoms of Si₀.₅Ge₀.₅.", "height_over_the_boundary_A": [-29, -25, -22, -19, -14, -10, -6, -2, 2, 6, 10, 14, 16], "eV": [0.0, 0.0, 0.0, 0.0, 0.0, -0.01, -0.02, -0.07, 0.24, 0.17, 0.15, 0.15, 0.14]}, "why_null": ["For a shift in sites: a site's form may exist only in a dense sheet, and no wider cell bore it out."], "structures": {"about": "Cartesian positions in Å, both relaxed in r²SCAN. The doped one has the lowest site at the interface, and began from PET-MAD's relaxed structure. Atoms count from 1.", "cell": [[5.5488, 5.5488, 0.0], [-5.5488, 5.5488, 0.0], [0.0, 0.0, 60.2938]], "boundary_z": 37.36, "held_atoms": [1, 2, 3, 5, 17, 18, 19, 21, 33, 34, 35, 36, 37, 38, 39, 40, 147, 148, 149, 150, 151, 152, 153, 154, 171, 172, 173, 174, 175, 176, 177, 178], "clean": ["Si -1.590 3.885 7.855", "Ge 1.138 6.714 7.809", "Si -0.009 8.303 9.163", "Si -1.347 6.919 10.535", "Ge -2.717 5.565 9.111", "Ge -4.166 4.169 10.511", "Si -0.037 11.057 11.913", "Si -1.368 9.674 13.301", "Ge -2.756 8.297 11.906", "Ge 1.344 1.359 13.294", "Si -0.036 2.744 14.689", "Si 4.181 6.907 16.076", "Ge 2.797 5.523 14.682", "Ge 1.349 4.136 16.073", "Si -0.036 5.521 17.464", "Ge -2.752 2.748 17.463", "Si -1.590 9.435 7.854", "Ge 1.139 1.164 7.810", "Si -0.009 2.753 9.164", "Si -1.348 1.370 10.536", "Ge 2.831 5.565 9.110", "Ge 1.383 4.169 10.510", "Si -0.037 5.508 11.912", "Si -1.368 4.126 13.301", "Ge 2.793 8.297 11.907", "Ge 1.344 6.908 13.294", "Si -0.036 8.292 14.689", "Si -1.368 6.907 16.076", "Ge -2.752 5.523 14.682", "Ge 1.349 9.684 16.073", "Si 5.512 5.521 17.464", "Ge -2.752 8.297 17.463", "H -2.657 2.882 7.624", "H -1.137 4.275 6.495", "H 0.102 5.608 7.579", "H 1.543 7.179 6.412", "H -2.655 8.431 7.624", "H -1.137 9.824 6.493", "H -5.445 5.607 7.578", "H 1.546 1.631 6.413", "Si -1.367 4.136 18.853", "Ge 1.347 6.911 18.852", "Si -0.037 8.299 20.242", "Si -1.368 6.912 21.629", "Ge -2.753 5.524 20.241", "Ge 1.348 9.687 21.631", "Si 5.511 5.527 23.019", "Si -1.368 9.689 24.408", "Ge -2.752 8.299 23.020", "Ge 1.347 1.365 24.409", "Si -0.036 2.755 25.797", "Si -1.370 1.367 27.179", "Ge 2.793 5.524 25.797", "Ge 1.348 4.139 27.194", "Si -0.043 5.535 28.571", "Ge -2.749 2.747 28.579", "Si -1.367 9.684 18.853", "Ge 1.347 1.362 18.852", "Si -0.037 2.750 20.242", "Si -1.368 1.363 21.629", "Ge 2.796 5.524 20.241", "Ge 1.348 4.138 21.631", "Si -0.038 5.527 23.019", "Si -1.368 4.140 24.408", "Ge -2.752 2.750 23.020", "Ge 1.347 6.914 24.409", "Si -0.036 8.304 25.797", "Si -1.370 6.916 27.179", "Ge -2.756 5.525 25.797", "Ge 1.348 9.688 27.194", "Si 5.505 5.535 28.571", "Ge -2.749 8.296 28.579", "Si -1.367 4.146 29.961", "Ge 1.342 6.914 29.967", "Si -0.027 8.324 31.353", "Si -1.376 6.922 32.689", "Ge -2.772 5.510 31.353", "Ge 1.355 9.680 32.797", "Si 5.473 5.579 34.106", "Si -1.346 9.719 35.506", "Ge -2.712 8.254 34.162", "Ge 1.330 1.344 35.553", "Ge 2.514 5.207 36.939", "Si -1.367 9.695 29.961", "Ge 1.342 1.365 29.967", "Si -0.027 2.775 31.354", "Si -1.376 1.373 32.690", "Ge 2.777 5.510 31.353", "Ge 1.355 4.131 32.797", "Si -0.076 5.579 34.106", "Si -1.345 4.170 35.506", "Ge -2.712 2.705 34.162", "Ge 1.329 6.893 35.553", "Si 0.126 8.510 36.950", "Ge -3.035 5.207 36.939", "Ni 1.538 3.788 38.689", "Ni -1.284 6.700 40.695", "Ni 1.530 6.017 40.665", "Ni -1.062 8.659 39.070", "Si -2.990 7.413 39.230", "Ge 3.211 4.427 40.534", "Si 0.555 8.156 40.624", "Ge -0.123 5.308 39.091", "Ni 1.555 3.832 42.319", "Ni -1.299 6.717 43.904", "Ni 1.560 6.010 43.958", "Ni -1.167 8.699 42.245", "Si -2.988 7.287 42.316", "Ge 3.292 4.428 43.939", "Si 0.515 8.112 43.940", "Ge -0.180 5.383 42.304", "Ni 1.538 9.337 38.689", "Ni 4.265 6.700 40.695", "Ni -4.019 6.016 40.665", "Ni -1.062 3.110 39.070", "Si 2.559 7.413 39.230", "Ge -2.337 4.427 40.534", "Si 0.555 2.607 40.624", "Ge -0.123 10.857 39.092", "Ni 1.555 9.380 42.319", "Ni 4.250 6.717 43.904", "Ni -3.989 6.010 43.958", "Ni -1.167 3.150 42.245", "Si 2.561 7.287 42.317", "Ge -2.257 4.428 43.939", "Si 0.515 2.564 43.940", "Ge 5.369 5.383 42.304", "Si 0.126 2.961 36.950", "Si -1.284 6.764 37.699", "Si 4.265 6.764 37.699", "Ni 1.523 3.834 45.580", "Ni -1.302 6.710 47.252", "Ni 1.559 6.010 47.202", "Ni -1.153 8.676 45.592", "Si -2.967 7.288 45.583", "Ge 3.282 4.439 47.228", "Si 0.526 8.109 47.226", "Ge -0.205 5.415 45.582", "Ni 1.542 3.829 48.861", "Ni -1.299 6.710 50.478", "Ni 1.558 6.006 50.496", "Ni -1.157 8.685 48.873", "Si -2.993 7.278 48.860", "Ge 3.280 4.440 50.534", "Si 0.532 8.105 50.523", "Ge -0.179 5.393 48.862", "Ni 1.543 3.827 52.151", "Ni -1.289 6.707 53.794", "Ni 1.575 6.005 53.794", "Ni -1.142 8.674 52.151", "Si -2.969 7.275 52.151", "Ge 3.293 4.431 53.794", "Si 0.537 8.106 53.794", "Ge -0.176 5.402 52.151", "Ni 1.523 9.382 45.580", "Ni 4.247 6.710 47.252", "Ni -3.990 6.010 47.202", "Ni -1.153 3.127 45.592", "Si 2.582 7.288 45.583", "Ge -2.267 4.439 47.228", "Si 0.526 2.560 47.226", "Ge 5.344 5.415 45.582", "Ni 1.542 9.377 48.861", "Ni 4.250 6.710 50.478", "Ni -3.991 6.006 50.496", "Ni -1.157 3.136 48.873", "Si 2.555 7.278 48.860", "Ge -2.269 4.440 50.534", "Si 0.532 2.556 50.523", "Ge 5.370 5.393 48.862", "Ni 1.543 9.376 52.151", "Ni 4.260 6.707 53.794", "Ni -3.974 6.005 53.794", "Ni -1.142 3.126 52.151", "Si 2.580 7.275 52.151", "Ge -2.255 4.431 53.794", "Si 0.537 2.557 53.794", "Ge 5.373 5.402 52.151"], "doped": ["Si -1.590 3.885 7.346", "Ge 1.138 6.714 7.300", "Si -0.009 8.303 8.654", "Si -1.342 6.915 10.027", "Ge -2.717 5.565 8.602", "Ge -4.161 4.165 10.003", "Si -0.029 11.053 11.406", "Si -1.356 9.667 12.795", "Ge -2.747 8.293 11.399", "Ge 1.357 1.352 12.788", "Si -0.021 2.736 14.184", "Si 4.200 6.896 15.572", "Ge 2.812 5.515 14.177", "Ge 1.369 4.125 15.570", "Si -0.014 5.511 16.961", "Ge -2.730 2.739 16.959", "Si -1.590 9.435 7.344", "Ge 1.139 1.164 7.301", "Si -0.009 2.753 8.655", "Si -1.342 1.365 10.027", "Ge 2.831 5.565 8.601", "Ge 1.388 4.165 10.002", "Si -0.028 5.504 11.405", "Si -1.355 4.119 12.794", "Ge 2.801 8.293 11.400", "Ge 1.357 6.900 12.788", "Si -0.021 8.285 14.184", "Si -1.349 6.897 15.572", "Ge -2.736 5.516 14.177", "Ge 1.369 9.674 15.567", "Si 5.535 5.510 16.959", "Ge -2.729 8.287 16.961", "H -2.657 2.882 7.115", "H -1.137 4.275 5.986", "H 0.102 5.608 7.070", "H 1.543 7.179 5.903", "H -2.655 8.431 7.114", "H -1.137 9.824 5.984", "H -5.445 5.607 7.069", "H 1.546 1.631 5.904", "Si -1.342 4.121 18.350", "Ge 1.374 6.898 18.350", "Si -0.006 8.285 19.743", "Si -1.335 6.895 21.130", "Ge -2.724 5.510 19.741", "Ge 1.383 9.669 21.135", "Si 5.548 5.512 22.524", "Si -1.332 9.668 23.908", "Ge -2.718 8.286 22.516", "Ge 1.389 1.351 23.912", "Si 0.010 2.737 25.311", "Si -1.324 1.342 26.690", "Ge 2.836 5.502 25.306", "Ge 1.399 4.117 26.716", "Si 0.009 5.518 28.095", "Ge -2.715 2.740 28.063", "Si -1.339 9.671 18.351", "Ge 1.374 1.346 18.349", "Si -0.008 2.734 19.738", "Si -1.333 1.347 21.131", "Ge 2.827 5.512 19.738", "Ge 1.382 4.121 21.124", "Si 0.002 5.506 22.516", "Si -1.321 4.120 23.912", "Ge -2.713 2.733 22.525", "Ge 1.389 6.887 23.908", "Si 0.004 8.278 25.288", "Si -1.316 6.896 26.690", "Ge -2.704 5.514 25.294", "Ge 1.395 9.666 26.664", "Si 5.570 5.495 28.061", "Ge -2.688 8.273 28.101", "Si -1.336 4.118 29.461", "Ge 1.399 6.919 29.479", "Si 0.030 8.294 30.912", "Si -1.326 6.880 32.253", "Ge -2.716 5.477 30.891", "Ge 1.423 9.651 32.367", "Si 5.545 5.552 33.696", "Si -1.436 9.722 34.995", "Ge -2.749 8.308 33.580", "Ge 1.301 1.513 35.084", "Ge 2.586 5.142 36.662", "Si -1.285 9.670 29.479", "Ge 1.406 1.310 29.462", "Si 0.012 2.718 30.805", "Si -1.286 1.363 32.246", "Ge 2.881 5.537 30.830", "Ge 1.412 4.118 32.129", "Si 0.054 5.456 33.553", "Si -1.144 4.097 35.069", "Ge -2.623 2.685 33.744", "Ge 1.481 6.685 35.007", "Si -0.055 8.169 36.054", "Ge -2.333 5.934 36.016", "Ni 1.574 3.750 38.440", "Ni -1.321 6.671 40.740", "Ni 1.504 6.042 40.675", "Ni -1.229 8.677 39.175", "Si -3.050 7.353 39.103", "Ge 3.104 4.427 40.568", "Si 0.448 8.110 40.690", "Ge -0.053 5.314 39.018", "Ni 1.518 3.828 42.308", "Ni -1.319 6.721 43.899", "Ni 1.544 6.014 43.972", "Ni -1.213 8.701 42.264", "Si -3.035 7.266 42.288", "Ge 3.261 4.433 43.938", "Si 0.506 8.129 43.925", "Ge -0.192 5.381 42.321", "Ni 1.430 9.350 39.176", "Ni 4.247 6.726 40.736", "Ni -4.037 6.015 40.596", "Ni -0.949 3.096 38.996", "Si 2.601 7.472 39.283", "Ge -2.257 4.443 40.472", "Si 0.561 2.597 40.609", "Ge -0.274 10.869 39.078", "Ni 1.553 9.391 42.300", "Ni 4.239 6.719 43.884", "Ni -4.009 6.012 43.965", "Ni -1.183 3.168 42.250", "Si 2.535 7.299 42.329", "Ge -2.283 4.431 43.937", "Si 0.505 2.567 43.944", "Ge 5.364 5.374 42.293", "Si 0.132 2.916 36.761", "Si -1.082 6.955 37.719", "Si 4.177 6.787 37.574", "Ni 1.510 3.838 45.597", "Ni -1.313 6.715 47.249", "Ni 1.550 6.011 47.208", "Ni -1.163 8.680 45.581", "Si -2.981 7.295 45.580", "Ge 3.277 4.439 47.226", "Si 0.514 8.109 47.224", "Ge -0.221 5.418 45.582", "Ni 1.534 3.830 48.858", "Ni -1.303 6.711 50.477", "Ni 1.553 6.008 50.494", "Ni -1.165 8.688 48.874", "Si -3.002 7.278 48.858", "Ge 3.277 4.442 50.534", "Si 0.528 8.108 50.521", "Ge -0.188 5.395 48.860", "Ni 1.543 3.827 52.151", "Ni -1.289 6.707 53.794", "Ni 1.575 6.005 53.794", "Ni -1.142 8.674 52.151", "Si -2.969 7.275 52.151", "Ge 3.293 4.431 53.794", "Si 0.537 8.106 53.794", "Ge -0.176 5.402 52.151", "Ni 1.512 9.384 45.588", "Ni 4.238 6.712 47.249", "Ni -4.002 6.013 47.198", "Ni -1.168 3.129 45.585", "Si 2.570 7.291 45.584", "Ge -2.276 4.441 47.225", "Si 0.512 2.561 47.229", "Ge 5.329 5.416 45.572", "Ni 1.534 9.379 48.856", "Ni 4.245 6.712 50.482", "Ni -3.992 6.008 50.498", "Ni -1.167 3.139 48.876", "Si 2.549 7.280 48.861", "Ge -2.275 4.440 50.535", "Si 0.528 2.558 50.522", "Ge 5.364 5.398 48.864", "Ni 1.543 9.376 52.151", "Ni 4.260 6.707 53.794", "Ni -3.974 6.005 53.794", "Ni -1.142 3.126 52.151", "Si 2.580 7.275 52.151", "Ge -2.255 4.431 53.794", "Si 0.537 2.557 53.794", "Ge 5.373 5.402 52.151", "Cl 1.567 9.515 36.862"]}, "notes_on_the_results": {"warnings": ["In r²SCAN the segregation energy from Si₀.₅Ge₀.₅ changes by +0.18 eV at the lower density, so the main value isn't a lone dopant's."]}, "run_times": ["r²SCAN relaxation in our DFT code, 46 runs (178 to 179 atoms): 308 to 1,452 s each on 16 vCPUs (AMD EPYC, Intel Xeon).", "search of the dopant's sites with the learned potential PET-MAD (178 atoms): 594 s on 16 vCPUs (Intel Xeon).", "r²SCAN relaxation in our DFT code, 14 runs (179 to 357 atoms): 300 to 2,934 s each on 32 vCPUs (AMD EPYC).", "r²SCAN single point in our DFT code, 19 runs (178 to 179 atoms): 129 to 666 s each on 16 vCPUs (AMD EPYC, Intel Xeon).", "r²SCAN single point in our DFT code, 6 runs (179 to 357 atoms): 327 to 1,009 s each on 32 vCPUs (AMD EPYC).", "HSE06 single point in our DFT code, 5 runs (178 to 179 atoms): 566 to 799 s each on 60 vCPUs (Intel Xeon).", "HSE06 single point in our DFT code, 5 runs (178 to 179 atoms): 235 to 323 s each on 32 vCPUs (AMD EPYC).", "r²SCAN band edges of a bulk crystal in our DFT code, 2 runs (4 atoms): 8 to 9 s each on 16 vCPUs (AMD EPYC).", "HSE06 band edges of a bulk crystal in our DFT code (4 atoms): 20 s on 16 vCPUs (AMD EPYC)."]}